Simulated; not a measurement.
{"formula": "CrN2", "space_group": "P6_3/mmc", "property": "refractive index and optical absorption", "method": {"name": "r²SCAN by independent particles, moved to HSE06's gap, without excitons, local fields, phonons or spin–orbit coupling", "program": "dft", "known_error": "In our tests on 54 crystals with direct gaps over 1.2 eV, it missed the refractive index measured below the gap by 3% on average, while Abbe numbers were about a quarter too high, and absorption near the edge was often only half the measured."}, "notes": ["The onsets share the error of HSE06's gap. In our tests on eight compounds of Cr, Fe, Co or Ni without moments, HSE06's gap was always wider than the measured one, by 0.5 to 2.3 eV, about as much as it lay above plain r²SCAN's."], "values": {"refractive_index_at_long_wavelengths": 4.95, "electronic_permittivity": 24.5, "refractive_index_at_589_nm": 5.65, "refractive_index_at_589_nm_by_polarisation": {"across c": 5.77, "along c": 5.5}, "birefringence_at_long_wavelengths": 0.367, "birefringence_at_589_nm": 0.266, "abbe_number": null, "onset_of_direct_absorption_at_1_per_μm_eV": 0.72, "onset_above_band_gap_eV": 0.0, "onset_of_direct_absorption_at_10_per_μm_eV": 1.08, "direct_absorption_at_589_nm_per_μm": 36, "efficiency_of_an_ideal_solar_cell_0.5_μm_thick_by_direct_absorption_percent": 23.9}, "structure": {"cell": {"a": 2.714, "c": 7.32}, "sites": [["Cr", "2c", "1/3", "2/3", 0.25], ["N", "4e", 0, 0, 0.0912]], "relaxed_in": "r²SCAN", "starting_structure": "a calculated one from the Open Quantum Materials Database"}, "ground_state": {"method": "r²SCAN", "program": "dft", "energy_above_hull_meV_per_atom": 235, "magnetic_order": "none"}, "notes_on_the_results": {"notes": ["Every transition is moved down by 0.03 eV, which makes the least direct gap 0.72 eV, as in HSE06. That is also its band gap.", "The transition across r²SCAN's least direct gap, at H, is weak: its Kane energy 2|p|²/m is 0.79 eV, as a mean over polarisations (1.0 across c and 0.35 along c). Several states lie at each end, and the Kane energy is summed over those at one end. The first transition at that point whose mean Kane energy is 1 eV or more lies 2.29 eV higher.", "The polarisations' onsets lie close together: their spread, from where one reaches 1 per μm to where all do, is 0.02 eV.", "Up to 8 eV, the mean ε₂, smoothed, has peaks of 27 at 2.3 eV and 31 at 3.5 eV.", "Light of 589 nm lies above the direct gap, so the index there is the real part of a complex one, which we haven't tested and which can change fast with the wavelength. The mean index doesn't rise from 656 nm to 486, where it is 5.14 and 4.51, so it has no Abbe number.", "Sunlight (AM1.5G) offers 59.8 mA/cm² above the band gap of 0.72 eV, of which a film 500 nm thick on a mirror, with no reflection at its front, absorbs 59.2. With only the radiative loss of a perfect absorber with that gap, a film's efficiency would be 23.9%.", "The remaining notes are on the crystal's structure and ground state.", "At its size, the gap in r²SCAN is typically 20 to 40% too narrow, by our tests, and can be under half the real one."]}, "run_times": {"this_property": ["HSE06 single point with band energies (6 atoms, 400 k-points, bands at 3 k-points): 8 s on 16 vCPUs (AMD EPYC).", "HSE06 single point (6 atoms, 400 k-points): 8 s on 16 vCPUs (AMD EPYC).", "r²SCAN single point with independent-particle optics, 2 runs (6 atoms, 845 k-points): 5 s (1 k-point for the optics, 18 empty bands) and 1.7 min (24 empty bands) on 4 vCPUs (AMD EPYC).", "Together these used 11 vCPU-minutes."]}}